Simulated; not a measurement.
{"reaction": "[ZnHCl]2 → 2 ZnHCl", "what": "Splitting the dimer of chlorohydridozinc, in the gas", "about": "Each species is calculated as one uncharged molecule in vacuum, in its lowest form found, whatever its form in a real solid, liquid or vapour. Molecules are chosen to fill series, and some have never been made.", "series": ["Splitting the dimer of ZnClZ, in the gas", "Splitting the dimer of ZnHZ, in the gas"], "method": {"program": "The DFT code, in Gaussian basis sets, with all electrons and scalar relativity (X2C).", "structures": "Shapes, conformers and spins were searched with the learned potential OrbMol-v2. The lowest few of each spin were then relaxed in PBE0-D3(BJ), which also gave the harmonic vibrations. That used x2c-TZVPPall on C and H, and the energies' basis on other atoms.", "energies": "Single points on those structures, each with a search for lower electronic states, in x2c-TZVPPall (quadruple zeta from K on) with added diffuse functions, and with no counterpoise correction. Open shells are unrestricted, and so is a singlet where that lowers it. Each species has the spin that is lowest in ωB97M-V, which is the main method. ωB97M(2) is a double hybrid.", "CCSD(T)": "On restricted Hartree–Fock orbitals, in x2c-TZVPPall, plus MP2's change on going to x2c-QZVPPall with added diffuse functions. Hf to Hg instead have cc-pwCVTZ-PP and cc-pwCVQZ-PP, with core potentials. The valence is correlated, with any shells just under it, and the rest is frozen. It isn't extrapolated to a complete basis.", "thermal_terms": "An ideal gas at 1 bar, of rigid rotors with PBE0-D3(BJ)'s unscaled harmonic vibrations. The entropy of modes under about 100 cm⁻¹ is damped by Grimme's formula. Only one conformer counts, so entropies and free energies of floppy molecules are rough. All the methods share these terms, and the spin–orbit shift.", "charges_and_bond_orders": "Intrinsic charges and spin populations come from the DFT code's own form of intrinsic atomic orbitals, and bond orders are Wiberg–Mayer indices in similar orbitals.", "spin_orbit_coupling": "Only degenerate radicals' first-order lowering is counted, from their PBE0 orbitals, or for a free atom from the DFT code's built-in PBE atom."}, "check_against_measurements": "This reaction counts as unchecked, as the check had too few cases like it. On 20 measured enthalpies of splitting dimers (halides of Li, Na, K, Al, Ga, In, Sn and Fe, and Al2Me6), ωB97M-V is off by a mean of 5 kJ/mol (3.1%), and passes the marks that were set beforehand.", "check_of_the_search": "Of 139 random reactions that were searched again, with 2.5 times the effort and other random starts, 0 of 263 species and 2 of 32 saddles came out over 4 kJ/mol lower. The largest fall in a barrier was 41 kJ/mol (13%). The reaction enthalpies moved by a mean of 0.1 kJ/mol (0.04%). That leaves out 1 whose repeat hadn't ended.", "products_less_reactants": {"enthalpy_at_298_K_kJ_per_mol": {"ωB97M-V": 74.4, "PBE0-D3(BJ)": 75.9, "r²SCAN-D4": 79.2, "ωB97M(2)": 73.7, "CCSD(T)": 81.2}, "agreement": "The 5 values agree on its sign. They span 8 kJ/mol, or 10% of ωB97M-V's.", "its_parts_kJ_per_mol": {"ωB97M-V electronic energy": 75.2, "spin–orbit shift": 0.0, "PBE0-D3(BJ) zero-point energy": -0.1, "heating to 298 K": -0.7}, "PBE0-D3(BJ)_entropy_at_298_K_J_per_mol_K": 131, "ωB97M-V_Gibbs_energy_at_1_bar_kJ_per_mol": {"298 K": 35, "500 K": 8, "700 K": -19}, "D3(BJ)_dispersion's_part_of_PBE0's_value_kJ_per_mol": 9.9}, "ceilings_on_the_rate": {"method": "A rough ceiling, as no path was searched: the equilibrium constant, times the rate at which the two products would rejoin if every collision of hard spheres 5 Å across did so, and at most kT/h. A barrier to rejoining, a change of spin or the need to line up makes the real rate lower, perhaps by powers of ten. It's the forward rate alone, in the high-pressure limit, so a small molecule at a reactor's pressure can be far slower, and a surface far faster. The rates aren't checked against measurements, and an error of 10 kJ/mol changes one 8-fold at 300 °C. The methods share their entropies, whose error can be tenfold too, and isn't in the spread.", "200 °C": {"log10_of_the_rate_per_s": {"ωB97M-V": 8.2, "PBE0-D3(BJ)": 8.0, "r²SCAN-D4": 7.6, "ωB97M(2)": 8.2, "CCSD(T)": 7.4}, "spread_across_methods_in_powers_of_ten": 0.8, "in_ωB97M-V": {"set_by": "the products' parting", "ΔH_kJ_per_mol": 73, "log10_of_the_prefactor_of_exp(−ΔH/RT)_per_s": 16.2}}, "300 °C": {"log10_of_the_rate_per_s": {"ωB97M-V": 9.6, "PBE0-D3(BJ)": 9.4, "r²SCAN-D4": 9.1, "ωB97M(2)": 9.6, "CCSD(T)": 9.0}, "spread_across_methods_in_powers_of_ten": 0.7, "in_ωB97M-V": {"set_by": "the products' parting", "ΔH_kJ_per_mol": 72, "log10_of_the_prefactor_of_exp(−ΔH/RT)_per_s": 16.1}}, "400 °C": {"log10_of_the_rate_per_s": {"ωB97M-V": 10.6, "PBE0-D3(BJ)": 10.4, "r²SCAN-D4": 10.2, "ωB97M(2)": 10.6, "CCSD(T)": 10.0}, "spread_across_methods_in_powers_of_ten": 0.6, "in_ωB97M-V": {"set_by": "the products' parting", "ΔH_kJ_per_mol": 71, "log10_of_the_prefactor_of_exp(−ΔH/RT)_per_s": 16.0}}}, "species": [{"species": "[ZnHCl]2", "name": "chlorohydridozinc dimer", "formula": "H2Cl2Zn2", "spin": "singlet", "starts_relaxed": {"by the learned potential": 48, "by DFT, until clearly higher": 4}, "in_PBE0-D3(BJ)": {"bonds_to_the_centre": [{"ligand": "H", "count": 2, "distances_Å": {"Zn–H": 1.52}, "bond_order": 0.65, "relaxed_force_constant_N_per_m": 227, "ligand's_intrinsic_charge_e": -0.46}, {"ligand": "Cl", "count": 2, "binds": "bridging", "distances_Å": {"Zn–Cl": [2.306, 2.307]}, "sum_of_those_bonds'_orders": 0.4, "ligand's_intrinsic_charge_e": -0.73}], "angles_degrees": {"Cl–Zn–Cl": [92], "Cl–Zn–H": [134]}, "distance_between_the_centres_Å": 3.212, "bond_order_between_the_centres": 0.0, "centre's_charge_e": {"intrinsic": 1.19, "Bader": 0.93}, "dipole_moment_D": 0.01, "highest_filled_level_eV": -8.43, "orbital_gap_eV": 7.72, "zero_point_energy_kJ_per_mol": 40.6, "entropy_at_298_K_J_per_mol_K": 358, "strongest_harmonic_infrared_bands_[cm⁻¹,km/mol]": [[266, 73], [279, 70], [398, 146], [440, 174], [1972, 212]], "atoms_Å": "Zn 0.000 0.000 0.000; H 0.323 -1.324 0.674; Cl 0.995 2.081 -0.013; Zn -0.681 2.796 -1.427; H -1.003 4.119 -2.102; Cl -1.675 0.715 -1.417"}}, {"species": "ZnHCl", "name": "chlorohydridozinc", "formula": "HClZn", "spin": "singlet", "starts_relaxed": {"by the learned potential": 8, "by DFT, until clearly higher": 3}, "in_PBE0-D3(BJ)": {"bonds_to_the_centre": [{"ligand": "H", "count": 1, "distances_Å": {"Zn–H": 1.502}, "bond_order": 0.66, "relaxed_force_constant_N_per_m": 242, "ligand's_intrinsic_charge_e": -0.43}, {"ligand": "Cl", "count": 1, "distances_Å": {"Zn–Cl": 2.084}, "bond_order": 0.4, "relaxed_force_constant_N_per_m": 253, "ligand's_intrinsic_charge_e": -0.72}], "angles_degrees": {"Cl–Zn–H": [180]}, "centre's_charge_e": {"intrinsic": 1.16, "Bader": 0.89}, "dipole_moment_D": 1.76, "highest_filled_level_eV": -8.93, "orbital_gap_eV": 8.27, "zero_point_energy_kJ_per_mol": 20.2, "entropy_at_298_K_J_per_mol_K": 244, "strongest_harmonic_infrared_bands_[cm⁻¹,km/mol]": [[431, 35], [457, 128], [2034, 70]], "atoms_Å": "Zn 0.000 0.000 0.000; H 1.409 -0.118 0.508; Cl -1.954 0.163 -0.706"}}], "notes_on_the_results": {"remarks": ["The dimer is bridged by 2 Cl."]}, "run_times": ["search over shapes, conformers and spins, with the learned potential OrbMol-v2, 2 runs (3 to 6 atoms): 12 to 38 s each on 4 vCPUs (AMD EPYC).", "PBE0-D3(BJ) relaxations and vibrations, in the DFT code, 2 runs (3 to 6 atoms): 54 to 339 s each on 4 vCPUs (AMD EPYC).", "single points in four functionals, with PBE0's charges and bond orders, in the DFT code, 2 runs (3 to 6 atoms): 26 to 84 s each on 4 vCPUs (AMD EPYC).", "CCSD(T) in a triple-zeta basis, and MP2 in a quadruple-zeta one, in the DFT code (6 atoms): 81 s on 8 vCPUs (Intel Xeon).", "CCSD(T) in a triple-zeta basis, and MP2 in a quadruple-zeta one, in the DFT code (3 atoms): 8 s on 4 vCPUs (AMD EPYC)."]}